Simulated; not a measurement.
{"formula": "SrAg2MgCl6", "space_group": "R3", "property": "refractive index and optical absorption", "method": {"name": "r²SCAN+rVV10 by independent particles, moved to HSE06's gap, without excitons, local fields, phonons or spin–orbit coupling", "program": "dft", "known_error": "In our tests on 54 crystals with direct gaps over 1.2 eV, it missed the refractive index measured below the gap by 3% on average, while Abbe numbers were about a quarter too high, and absorption near the edge was often only half the measured."}, "notes": ["The onsets rest on HSE06's gap, which is too narrow in such halides, and leave out excitons, which lower a real edge and so take back part of that error. In our tests on five, that gap lay from 1.5 eV under the measured edge of absorption to 0.3 above it.", "The remaining notes are on the crystal's structure and ground state.", "r²SCAN+rVV10 puts Cu's and Ag's filled d levels too high, so such a compound's gap is typically 1 to 2 eV too narrow, and can close."], "caution": "Some of these results are doubtful; see the notes after them.", "structure": {"cell": {"a": 6.803, "c": 18.349}, "sites": [["Ag", "3a", 0, 0, 0], ["Ag", "3a", 0, 0, 0.4884], ["Sr", "3a", 0, 0, 0.1966], ["Mg", "3a", 0, 0, 0.6909], ["Cl", "9b", 0.009, 0.7143, 0.6059], ["Cl", "9b", 0.0141, 0.3641, 0.4307]], "relaxed_in": "r²SCAN+rVV10", "starting_structure": "a calculated one from the Alexandria database"}, "values": {"refractive_index_at_long_wavelengths": 1.79, "electronic_permittivity": 3.2, "refractive_index_at_589_nm": 1.82, "refractive_index_at_589_nm_by_polarisation": {"across c": 1.82, "along c": 1.81}, "birefringence_at_long_wavelengths": 0.016, "birefringence_at_589_nm": 0.017, "abbe_number": 40, "onset_of_direct_absorption_at_1_per_μm_eV": 5.1, "onset_above_band_gap_eV": 0.89, "onset_of_direct_absorption_at_10_per_μm_eV": 5.81, "direct_absorption_at_589_nm_per_μm": 0, "efficiency_of_an_ideal_solar_cell_0.5_μm_thick_by_direct_absorption_percent": 0.0}, "ground_state": {"method": "r²SCAN+rVV10", "program": "dft", "energy_above_hull_meV_per_atom": 53, "magnetic_order": "none"}, "notes_on_the_results": {"notes": ["Every transition is moved up by 1.01 eV, which makes the least direct gap 4.20 eV, as in HSE06. That is also its band gap.", "The transition across r²SCAN+rVV10's least direct gap, at Γ, is forbidden or nearly so: its Kane energy 2|p|²/m is under 0.01 eV. The first transition at that point whose mean Kane energy is 1 eV or more lies 1.16 eV higher.", "Direct absorption that is under 1 per μm, but can still matter in a thick piece, begins at the least direct gap of 4.20 eV.", "The polarisations' onsets lie close together: their spread, from where one reaches 1 per μm to where all do, is 0.05 eV.", "Spin–orbit coupling, which is left out, narrows the band gap by 0.06 eV, and may move the onsets by as much."]}, "run_times": {"this_property": ["HSE06 single point with band energies (10 atoms, 25 k-points, bands at 3 k-points): 24 s on 16 vCPUs (Intel Xeon).", "r²SCAN+rVV10 single point with independent-particle optics (10 atoms, 4×4×4 k-mesh, 101 bands, k·p interpolation between the k-points): 66 s on 4 vCPUs (Intel Xeon).", "r²SCAN+rVV10 single point with independent-particle optics (10 atoms, 4×4×4 k-mesh, 1 k-point for the optics, 26 empty bands): 42 s on 4 vCPUs (Intel Xeon).", "Together these used 14 vCPU-minutes."]}}